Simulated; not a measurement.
{"formula": "Cs5P5Se12", "space_group": "P-4", "property": "the band gap in LAK, TASK, mTASK or HLE17, semilocal stand-ins for a hybrid", "method": {"name": "a meta-GGA made for gaps, starting from the crystal as relaxed in r²SCAN+rVV10", "program": "VASP 6.6.1", "settings": {"functional": "mTASK"}, "run_in": "mTASK", "in_general": "Each meta-GGA is self-consistent on the ground state's structure and magnetic order, without spin–orbit coupling. Against measured gaps, our mean signed errors for s–p semiconductors and for insulators over 4.5 eV were: TASK +0.1 and −0.5 eV, mTASK +0.4 and +0.5, LAK −0.2 and −2.4, HLE17 −0.3 and −1.7, and r²SCAN −0.6 and −2.5. All were low for oxides with empty d shells, and TASK averaged −0.7 in oxides and fluorides. VASP gives the levels, and our own scripts find the band edges. Any check in GPAW calls Libxc through a wrapper of our own for LAK and HLE17, and makes some of its PAW files afresh."}, "structure": {"cell": {"a": 13.877, "c": 7.524}, "sites": [["Cs", "2e", 0, 0, 0.2478], ["Cs", "4h", 0.0334, 0.3239, 0.2541], ["Cs", "4h", 0.3141, 0.3455, 0.7299], ["P", "2g", 0, 0.5, 0.7555], ["P", "4h", 0.1132, 0.7444, 0.7469], ["P", "4h", 0.2016, 0.6066, 0.7328], ["Se", "4h", 0.0352, 0.314, 0.7487], ["Se", "4h", 0.1301, 0.5209, 0.9577], ["Se", "4h", 0.1487, 0.8231, 0.5071], ["Se", "4h", 0.151, 0.816, 0.9925], ["Se", "4h", 0.1629, 0.5335, 0.4888], ["Se", "4h", 0.3508, 0.6292, 0.782]], "relaxed_in": "r²SCAN+rVV10", "starting_structure": "a measured one from the Crystallography Open Database"}, "values": {"band_gap_in_mTASK_in_eV": 2.41, "excess_of_the_least_direct_gap_over_the_band_gap_in_mTASK_in_eV": 0.12}, "notes_on_the_results": {"notes": ["Band gap in mTASK, by VASP, on the structure that r²SCAN+rVV10 gave: 2.41 eV, indirect, from Γ to M. The least direct gap is 2.53 eV, at Γ.", "Band gap in r²SCAN+rVV10 itself, by our DFT code in the ground state: 1.72 eV, indirect, from Γ to M."]}, "run_times": {"this_calculation": ["VASP, mTASK ground state and band-edge search (44 atoms, 8 k-points): 49 min on 16 vCPUs (AMD EPYC)."]}}